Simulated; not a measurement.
{"formula": "KUBr6", "space_group": "C2/m", "property": "magnetic ground state among collinear orders", "method": {"name": "r²SCAN+rVV10", "program": "dft", "known_error": "On compounds of Ce, Yb and the actinides in our tests, it told rightly whether a magnet has a net moment or is an antiferromagnet in 29 of 41, and gave moments to 30 of 43 that have no magnetic order. Its competing phases and elements may have used any of our builds. Put on one zero, their energies agreed within 0.13 meV per atom in nine of ten, but about one magnetic run in fifty ended in another state."}, "notes": ["The moments are spins alone, and a site's is that within a sphere whose radius is about 0.4 of its atom's shortest bond.", "A label such as Br1 counts that element's sites, in the structure's order.", "The values with spin–orbit coupling rest on a further run, with no atom moved and the spins started along c. All the others leave it out. A small change in an actinide's spin doesn't show that the coupling matters little.", "A partly filled 5f shell has several states in r²SCAN, and a calculation can end in one that is up to 0.1 eV per atom above the lowest, with another gap and another ranking of the magnetic orders.", "The moments on uranium are the spins alone, without the orbital moment, which opposes the spin and is usually as large or larger. The real moments on uranium, and their order, may be quite different, or they may vanish.", "r²SCAN puts the filled 5f levels of uranium too high and the empty ones too low, so the real gap may be much wider than r²SCAN's, as it was by 1.5 to 2 eV in our tests of three dioxides.", "With spin–orbit coupling a gap in r²SCAN+rVV10 is usually too narrow, so it needn't be nearer the real one than the gap without."], "caution": "Some of these results are doubtful; see the notes after them.", "values": {"magnetic_order": "antiferromagnetic", "kind_of_order_is_decided_in_this_method": true, "net_moment_μB_per_formula_unit": 0.0, "site_moments_μB": {"U": [1.19, -1.19], "Br1": [0.04, -0.04], "Br2": [0.04, -0.04]}, "with_spin_orbit": {"sizes_of_spin_moments_μB": {"U": 1.09}}, "without_it_on_the_same_k_points": {"sizes_of_spin_moments_μB": {"U": 1.19}}, "list_of_orders": [{"order": "the ground state's order (spins opposed in none of the U–U pairs at 6.75 Å and all at 6.83 Å)", "energy_meV_per_magnetic_atom": -2.0}, {"order": "spins opposed in all of the U–U pairs at 6.75 Å and none at 6.83 Å", "energy_meV_per_magnetic_atom": -1.8}, {"order": "spins opposed in all of the U–U pairs at 6.75 Å and half at 6.83 Å", "energy_meV_per_magnetic_atom": -1.2}, {"order": "spins opposed in none of the U–U pairs at 6.75 Å and half at 6.83 Å", "energy_meV_per_magnetic_atom": -1.1}, {"order": "parallel spins", "energy_meV_per_magnetic_atom": 0}]}, "structure": {"cell": {"a": 7.994, "b": 11.066, "c": 6.749, "beta": 104.19}, "sites": [["K", "2a", 0, 0, 0], ["U", "2d", 0, 0.5, 0.5], ["Br", "4i", 0.2224, 0, 0.6547], ["Br", "8j", 0.1479, 0.3293, 0.7692]], "relaxed_in": "r²SCAN+rVV10", "starting_structure": "a calculated one from the Alexandria database"}, "ground_state": {"method": "r²SCAN+rVV10", "program": "dft", "energy_above_hull_meV_per_atom": 0}, "notes_on_the_results": {"notes": ["By their coarse meshes of k-points, the list's energies can be several meV off.", "Spins are parallel out to 6.75 Å, and opposed in all of the U–U pairs at 6.83 Å and in none at 7.99 Å. The spins form alternating (010) layers, 5.5 Å apart. With its spins parallel, the net moment is 1.00 μB per formula unit, which counts the spin outside the spheres too.", "This is the lowest state found from 11 collinear starts. The list's distances and energies, per U, are from rougher runs with fewer k-points, on the structure relaxed from parallel spins. With the full k-points, and relaxed only where that promised a gain, this state lies 2.0 meV per U below parallel spins. Relaxing this order promised next to no gain, so its structure is the one to which the parallel start relaxed. The list leaves out further states, from −0.4 up."]}}